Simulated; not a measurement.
{"formula": "U3As4", "space_group": "I-43d", "property": "electric field gradients and quadrupole couplings", "method": {"name": "r²SCAN", "program": "dft", "known_error": "In our tests on 74 crystals, none a known magnet or with a U, 83 quadrupole couplings lay typically 10% from the measured ones, but small ones can be far off, and in four salts with nearly degenerate d orbitals Fe's Mössbauer splittings were mostly 1.6 to 3 times too large."}, "notes": ["The gradients are for atoms at rest. Vzz is the tensor's principal value of largest size. A coupling is the size of eQVzz/h, for the isotope's tabulated quadrupole moment Q (Stone, IAEA, INDC(NDS)-0833, 2021).", "Spin–orbit coupling is left out, which can move the gradients at and beside U. In our tests it moved some heavy elements' by next to nothing, and Bi's in Bi₂Se₃ by over half.", "The gradients are those of the magnetic state, whose order, uneven filling of the orbitals or slight distortion can give a site a gradient or an asymmetry that the structure's symmetry forbids. Where it makes a site's atoms differ, the largest is given. An NQR line leaves out the hyperfine field of that order, which would split it.", "The remaining notes are on the crystal's structure and ground state.", "A partly filled 5f shell has several states in r²SCAN, and a calculation can end in one that is up to 0.1 eV per atom above the lowest, with another gap and another ranking of the magnetic orders. In our tests, r²SCAN's volumes for metals with moments on uranium ran from 4% too small to 7% too large.", "DFT can miss strong correlation in the 5f bands of uranium, so the real states at the Fermi level may be quite different.", "r²SCAN can give a metal moments that are too large, or that the real one lacks, and can choose the wrong order."], "caution": "The crystal's structure or ground state is in some doubt; see the notes after the results.", "structure": {"cell": {"a": 8.608}, "sites": [["U", "12a", 0.375, 0, 0.25], ["As", "16c", 0.0792, 0.0792, 0.0792]], "relaxed_in": "r²SCAN", "starting_structure": "a calculated one from the Materials Project"}, "values": {"sites": {"U": {"Vzz_1e21_V_per_m2": null}, "As": {"Vzz_1e21_V_per_m2": -1.25, "asymmetry": 0.0, "Vzz_axis": "along ⟨111⟩", "isotope": "75As", "quadrupole_coupling_size_MHz": 9.4, "highest_NQR_line_MHz": 4.7}}}, "ground_state": {"method": "r²SCAN", "program": "dft", "energy_above_hull_meV_per_atom": 0, "magnetic_order": "ferromagnetic"}, "notes_on_the_results": {"notes": ["In 10²¹ V/m², Vzz comes out as −0.73 (asymmetry 0.00) at U. That isn't given as a value, since the f shell may be partly filled, and this calculation can't be relied on for which of its orbitals are filled.", "Among the atoms of As, Vzz lies along 4 different directions.", "By Löwdin's projections, As's p orbital along the axis of Vzz holds 1.19 electrons, and the two across it 1.18 each on average. These counts move charge from anions to cations, so they compare only between sites with like neighbours, and to about 0.03 electron. In our tests an imbalance of under 0.2 electron followed the gradient poorly.", "The remaining notes are on the crystal's structure and ground state.", "The ground state's moments on uranium are the spins alone, without the orbital moments that spin–orbit coupling brings. The real moments on uranium, and their order, may be quite different, and in many such metals they vanish.", "Spin–orbit coupling takes the ground state's density of states at the Fermi level from 0.45 to 0.60 per eV per atom."]}, "run_times": {"this_property": ["r²SCAN single point with electric field gradients, 2 runs (14 atoms, spin-polarised): 77 s (7×7×7 k-mesh) and 2.7 min (9×9×9 k-mesh) on 16 vCPUs (AMD EPYC).", "r²SCAN single point (14 atoms, 7×7×7 k-mesh, spin-polarised): 72 s on 16 vCPUs (AMD EPYC).", "Together these used 83 vCPU-minutes."]}}